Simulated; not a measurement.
{"step": "CH2C* → CH2* + C*", "face": "NiAl(110)", "about": "Part of a network of reactions for the thermal atomic layer deposition of NiAl on itself. The slab was cut from the crystal at rev-vdW-DF2's lattice (a = 2.881 Å), and is 6.2 Å thick, with its lowest 50% of atoms held and Al and Ni outermost. In rev-vdW-DF2 it had the lowest surface energy of 8 endings of 5 low-index faces that aren't polar, each in its smallest cell, at chemical potentials midway between those of the film's equilibria with its two neighbouring solids. In rev-vdW-DF2's tests of this slab with Cl, CO and an adatom, a finer k-mesh than the energies' moved an energy of adsorption by up to 0.02 eV (1.2%), a wider cell (where the site was the same) by 0.01 eV (1.1%), and more held layers by 0.04 eV (2.9%), where the percentages are of those energies' mean size.", "method": "Plane-wave PAW DFT in our DFT code. rev-vdW-DF2 made the structures and vibrations, from starts that learned potentials proposed, and r²SCAN+rVV10, optB88-vdW and RPBE are single points on those structures. optB88-vdW is close kin to rev-vdW-DF2, so their agreement shows little, and RPBE has no dispersion, so it binds large fragments too weakly. A star marks what is adsorbed. Each fragment is alone in its cell on a clean face, where a film that grows is crowded and rough. Energies are electronic, with no zero-point energy unless they say so. The slab is Al32Ni32, with its lowest 32 atoms held, in a cell of 0.94 nm² by 22.5 Å, with a dipole correction. Its k-mesh is 2×2 shifted for structures and 3×3 for energies, which are extrapolated from a Gaussian smearing of 0.2 eV. Each energy had a search for lower electronic states. rev-vdW-DF2's also tested for a magnet, and the other methods have spin only where it found one. Wavenumbers are with the slab held still, so by the reduced mass the stretch of a bond to one of its atoms is too low, by up to about half where that atom is much the lighter. Reactants and products are each at their lowest found, and apart, from runs that aren't among those timed here. Atoms count as bonded within 1.22 times the sum of their covalent radii plus 0.1 Å, and hollows of different stacking aren't told apart.", "search": "The learned potential PET-MAD began 18 scans and 40 guesses with the bonds half made, and refined the lowest, which it also tried at 24 other places. Another learned potential climbed from 32 copies of the lowest tops. DFT tried 2 of the lowest paths, and a lower one may exist. Moves between sites and conformers are taken to be faster than the step. One calculator jumped between all these structures, which is the likely cause of any warning on its trajectory's energy.", "known_errors": ["Against 15 barriers of small molecules on Ru, Rh, Ir and NiAl, derived from measurements (three are those of functionals that match molecular beams, one of them RPBE), the mean absolute error was 0.41 eV (46% of the mean size) in rev-vdW-DF2, 0.50 (55%) in r²SCAN+rVV10, 0.35 (39%) in optB88-vdW and 0.16 (18%) in RPBE. On average rev-vdW-DF2 put the 7 from the gas 0.56 eV (77%) too low, the 5 splittings on the surface 0.29 eV (31%) too low and the 3 recombinations 0.28 eV (22%) too high. In rev-vdW-DF2, 29 differences between them of over 0.2 eV (0.87 on average) were 58% off, and 86% had the right sign. So rev-vdW-DF2 missed our pass mark (0.2 eV and 25%, with differences under 50% off and 85% right in sign). RPBE met it. Trends between faces are barely tested. No measured case had a halogen, a precursor or a large ligand, or was on Mo or a silicide.", "A random 162 steps were searched again on PET-MAD alone, about three times as hard and from another seed. In rev-vdW-DF2 its top was over 0.1 eV lower (about 14% of a typical barrier) in 24, and that much higher in 11. Only 10 of the lower ones were converged saddles that lead to the products, and those were at most 0.5 eV lower.", "As a test of the program alone, VASP made r²SCAN+rVV10 single points on the same structures for 1099 steps of smaller fragments without spin. Its barriers differed from our DFT code's by a mean 0.004 eV (0.6% of their mean size), and by at most 0.03."], "outcome": "The top is a saddle that was converged on DFT's forces, with a negative curvature along its mode. DFT relaxations from its two sides gave the structures before and after it. Those could stop at 0.05 eV/Å, so either may be a shelf and no true minimum.", "top_above_the_reactants_eV": {"rev-vdW-DF2": 1.67, "r²SCAN+rVV10": 1.67, "optB88-vdW": 1.66, "RPBE": 1.77, "range": "0.11 eV, 6% of their mean size (0.01 eV without RPBE)"}, "reaction_energy_eV": {"rev-vdW-DF2": 0.84, "r²SCAN+rVV10": 0.72, "optB88-vdW": 0.83, "RPBE": 1.04, "range": "0.32 eV, 37% of their mean size (0.12 eV without RPBE)", "signs": "agree"}, "rates": {"about": "By transition-state theory, at kT/h over the highest in free energy of the top and the two sides, with no tunnelling, diffusion or count of equivalent paths. Where two fragments meet, a constant is per site, and is to be multiplied by both coverages. The adsorbate's atoms vibrate harmonically on a rigid slab, with imaginary modes and those under 50 cm⁻¹ raised to that, which understates the entropy of what is loosely bound.", "°C": [200, 300, 400], "forward": {"rev-vdW-DF2_zero_point_change_to_the_top_eV": -0.08, "rev-vdW-DF2_prefactor_over_the_top_at_300_°C_per_s": "4.2e+12", "log10_rate_constant_per_s": {"rev-vdW-DF2": [-4.4, -1.4, 0.7], "r²SCAN+rVV10": [-4.5, -1.4, 0.7], "optB88-vdW": [-4.3, -1.3, 0.8], "RPBE": [-5.5, -2.3, 0.0], "range": [1.2, 1.0, 0.8], "range_without_RPBE": [0.2, 0.1, 0.1]}}, "backward": {"rev-vdW-DF2_zero_point_change_to_the_top_eV": 0.02, "rev-vdW-DF2_prefactor_over_the_top_at_300_°C_per_s": "6.0e+12", "log10_rate_constant_per_s": {"rev-vdW-DF2": [3.8, 5.3, 6.5], "r²SCAN+rVV10": [2.4, 4.2, 5.5], "optB88-vdW": [3.7, 5.3, 6.4], "RPBE": [4.8, 6.2, 7.2], "range": [2.4, 2.0, 1.7], "range_without_RPBE": [1.4, 1.1, 1.0]}}}, "in_rev-vdW-DF2": {"apart": {"CH2C*": "C to 2 Al and 2 Ni; C to 1 Ni", "CH2*": "C to 1 Al and 2 Ni", "C*": "C to 3 Al and 2 Ni"}, "along_the_path": {"before": {"eV_against_the_top_on_the_structures_mesh": -1.7, "parting_C1–C2_Å": 1.41, "bonded": "C to 2 Al and 2 Ni; C to 1 Ni"}, "top": {"eV_against_the_top_on_the_structures_mesh": 0.0, "parting_C1–C2_Å": 2.12, "bonded": "C to 2 Al and 2 Ni; C to 1 Al and 1 Ni"}, "after": {"eV_against_the_top_on_the_structures_mesh": -0.83, "parting_C1–C2_Å": 3.28, "bonded": "C to 3 Al and 2 Ni; C to 1 Al and 2 Ni"}}, "at_the_top": {"bonds_to_the_slab_Å": {"C1–Ni(s)": [1.83, 1.87], "C1–Al(s)": [2.08, 2.11], "C2–Ni(s)": [2.0], "C2–Al(s)": [2.14]}, "own_bonds_Å": {"C2–H3": 1.1, "C2–H4": 1.1}, "bader_charge_e": -2.18, "bader_charges_e": {"C1": -1.53, "C2": -0.72, "H3": 0.05, "H4": 0.01}, "work_function_eV": {"clean": 4.89, "with_it": 4.66}, "d_band_centre_of_the_bonded_atoms_when_clean_eV": -1.53, "largest_move_of_a_slab_atom_Å": 0.36, "wavenumbers_cm-1": "373i 182 323 437 466 536 667 725 805 1355 2916 3013", "structure_Å": "C1 0.00 0.00 0.54; C2 -0.14 -1.85 1.55; H3 -0.87 -1.76 2.37; H4 0.87 -1.72 1.98; Al(s) -1.59 1.25 0.07; Al(s) 1.73 -1.04 -0.07; Ni(s) 1.05 1.46 0.04; Ni(s) -1.06 -1.33 -0.14; Al(s) 0.04 -3.50 0.20"}}, "run_times": ["a search for a fragment's poses with the learned potential PET-MAD (68 atoms): 78 s on 16 vCPUs (AMD EPYC).", "a search for a step's saddles with the learned potential PET-MAD (68 atoms): 286 s on 16 vCPUs (AMD EPYC).", "rev-vdW-DF2 search for a saddle and its ends in our DFT code, with the learned potential PET-MAD choosing the steps (68 atoms): 297 s on 16 vCPUs (AMD EPYC).", "rev-vdW-DF2 relaxation of a slab in our DFT code (64 atoms): 23 s on 16 vCPUs (AMD EPYC).", "rev-vdW-DF2 single point on a slab in our DFT code, with a search for lower electronic states, 3 runs (64 to 68 atoms): 11 to 148 s each on 16 vCPUs (AMD EPYC).", "r²SCAN+rVV10 single point on a slab in our DFT code, with a search for lower electronic states, 2 runs (64 to 68 atoms): 71 to 103 s each on 16 vCPUs (AMD EPYC).", "optB88-vdW single point on a slab in our DFT code, with a search for lower electronic states, 2 runs (64 to 68 atoms): 18 to 31 s each on 16 vCPUs (AMD EPYC).", "RPBE single point on a slab in our DFT code, with a search for lower electronic states, 2 runs (64 to 68 atoms): 17 s each on 16 vCPUs (AMD EPYC).", "searches for saddles and their ends with a learned potential, and not DFT (68 atoms): 24 s on one shared H100.", "rev-vdW-DF2 force constants of an adsorbate by finite differences in our DFT code (68 atoms): 174 s on 16 vCPUs (AMD EPYC)."]}